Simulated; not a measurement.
{"formula": "SiTe2", "space_group": "P2_1/c", "property": "large polarons", "method": {"name": "r²SCAN+rVV10, by Fröhlich's model and Feynman's solution of it, from the band masses, the Born charges and the vibrations at Γ, with the response to a field in r²SCAN", "program": "dft", "known_error": "In our tests on six simple semiconductors and halides, the electrons' coupling lay within 20% of the value that follows from measurements in five (listed by Devreese, arXiv:cond-mat/0004497) and was half of it in CuCl (whose measured phonon we took from memory), and holes, edges of d or f bands and compounds of Pb, Bi or Po weren't tested."}, "notes": ["Spin–orbit coupling is left out. Where an edge is made of the levels of Te, other than s levels, it can change that carrier's mass severalfold, and the other values change with the mass.", "Masses are in electron masses, at the polar phonons' energy from each band edge, and α is the Fröhlich coupling. The model leaves out short-range forces, which can trap a carrier whatever its α.", "Here k is in the reciprocal vectors of the cell that is given.", "The remaining notes are on the crystal's structure and ground state.", "Without spin–orbit coupling, a narrow gap in r²SCAN+rVV10 of a compound of Sb, Te, Hg or Tl can be too wide as well as too narrow.", "With spin–orbit coupling a gap in r²SCAN+rVV10 is usually too narrow, so it needn't be nearer the real one than the gap without."], "caution": "Some of these results are doubtful; see the notes after them.", "structure": {"cell": {"a": 6.697, "b": 9.222, "c": 6.615, "beta": 98.33}, "sites": [["Si", "4e", 0.1218, 0.1346, 0.1179], ["Te", "4e", 0.2521, 0.6063, 0.5048], ["Te", "4e", 0.2538, 0.132, 0.4941]], "relaxed_in": "r²SCAN+rVV10", "starting_structure": "a guess, made by putting other elements into another crystal's structure, and relaxing or resizing it with learned potentials"}, "values": {"electron_frohlich_coupling": 0.244, "electron_polaron_binding_meV": 7.8, "electron_polaron_mass_m_e": 0.46, "hole_frohlich_coupling": 0.263, "hole_polaron_binding_meV": 8.5, "hole_polaron_mass_m_e": 0.52, "mean_longitudinal_polar_phonon_meV": 32}, "ground_state": {"method": "r²SCAN+rVV10", "program": "dft", "energy_above_hull_meV_per_atom": 7, "magnetic_order": "none"}, "notes_on_the_results": {"notes": ["ε∞ is 7.77 and ε₀ is 8.93, and 1/ε∞ − 1/ε₀, as a mean over directions, is 0.0162. The longitudinal polar modes that screen most lie between 8 and 49 meV. One mean stands for them only roughly.", "Electrons, at a point near k = (0.43, 0.01, −0.34): the conductivity mass is 0.44, and α uses ⟨√m⟩² = 0.45. Summed over the polar modes, α is 0.24, and with a mean phonon of 32 meV the length √(ħ/2mω) is 16.2 Å. The polaron is bound by 7.8 meV, and its mass is 0.46.", "Holes, at Γ: the conductivity mass is 0.50, and α uses ⟨√m⟩² = 0.54. Summed over the polar modes, α is 0.26, and with a mean phonon of 32 meV the length √(ħ/2mω) is 14.8 Å. The polaron is bound by 8.5 meV, and its mass is 0.52. By direction and band, the masses run from about 0.26 to 0.80 or more, so one mass stands for them only roughly. Another valley at a point near k = (0.33, 0.36, 0.41), 0.13 eV further from the gap, is left out.", "With so narrow a calculated gap, ε∞ and a light band's mass can be far off, and the polarons' values with them.", "The remaining notes are on the crystal's structure and ground state.", "The crystal lies 7 meV per atom above another structure of this formula, one built by analogy with a form of SiS₂, in space group P2_1/c too, whose strongest bonds, judged by their lengths, form a three-dimensional network."]}, "run_times": {"this_property": ["r²SCAN+rVV10 finite-difference Γ-point phonons with their ground state (12 atoms, 60 k-points): 2.3 min on 16 vCPUs (AMD EPYC).", "r²SCAN DFPT permittivity and Born charges with their ground state (12 atoms, 60 k-points, further k-points of its own for the field's response): 96 s on 16 vCPUs (AMD EPYC).", "r²SCAN+rVV10 single point with band energies, 2 runs (12 atoms, 24 k-points): 13 s (bands at 105 k-points) and 31 s (bands at 392 k-points) on 16 vCPUs (AMD EPYC).", "r²SCAN+rVV10 single point with band energies, 2 runs (12 atoms, 24 k-points, bands at 17 k-points): 12 to 17 s each on 4 vCPUs (AMD EPYC).", "Together these used 76 vCPU-minutes."]}}